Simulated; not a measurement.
{"material": "amorphous Sn₇₅Zn₁₄In₁₁ oxide", "family": "amorphous oxide semiconductors", "design": {"base": "Sn", "second": "Zn", "second_percent": 14, "third": "In", "third_percent": 11, "fourth": null, "fourth_percent": 0}, "nominal_atomic_percent": {"In": 3.92, "O": 64.35, "Sn": 26.74, "Zn": 4.99}, "method": "One cell of this glass, which learned potentials quenched from the melt and DFT then relaxed. One cell's values scatter about the glass's. Springs kept the hot anions from pairing. So fast a quench leaves more disorder than a real glass has, and the composition may really crystallise or unmix. VASP then calculated the cells in r²SCAN+rVV10 at one k-point, without spin. A cell counts as relaxed if no force is over 0.15 eV/Å. A learned potential proposes how the ions follow a strain or a field, and directions in which it slides are pinned. That can leave one cell's modulus a fifth too high. The moduli are Voigt's averages, an upper bound. Neighbours are counted within 1.32 times the cation's usual distance to its three nearest anions, and their means are over the cations. The mean bond length averages each kind of bond's median. The formation energy is from the elements' crystals and molecules, whose runs had their own cutoff and k-meshes, with no correction. The electrons' responses are plain r²SCAN's. The spectrum is of independent electrons on a finer mesh, with the empty bands raised by HSE06's shift. Tauc's line is fitted where α is 30,000 to 200,000 per cm, and no gap is given where it ends well below the cells' lowest transitions. The index is at 633 nm, from ε∞ in a finite field, with that spectrum's dispersion.", "check_against_measurements": {"summary": "Against measurements on dense films and bulk glasses of oxides and oxynitrides, this method's mean error, and its root-mean-square error in a change, were: density 1% low and 5% (45 cases); Young's modulus 18% low and 21% (29 cases); index 1% high and 3% (34 cases); dielectric constant κ 3% low and 37% (76 cases); Tauc gap 13% low and 23% (31 cases, and 1 with no value). Over amorphous materials of all sorts, they were 1% high and 2% for 50 bond lengths, and 1% high and 13% for 53 coordination numbers. No formation energy or thermal conductivity was compared.", "properties": {"density": {"bar": "met", "least_change_taken_as_resolved": "12%"}, "Young's modulus": {"bar": "missed, with an error in a change of 21% (23% among films), against a bar of 11% and 64% for predicting no change", "least_change_taken_as_resolved": "26%"}, "refractive index": {"bar": "missed, with an error in a change of 4.1% among films, against a bar of 3.5% and 19% for predicting no change", "least_change_taken_as_resolved": "7%"}, "dielectric constant κ": {"bar": "missed, with an error in a change of 37% (45% among films), against a bar of 15% and 90% for predicting no change", "least_change_taken_as_resolved": "57%"}, "mean bond length": {"bar": "missed, with an error in a change of 2.7% among films, against a bar of 2% and 22% for predicting no change", "least_change_taken_as_resolved": "4%"}, "mean coordination number": {"bar": "missed, with an error in a change of 13% (15% among films), against a bar of 10% and 69% for predicting no change", "least_change_taken_as_resolved": "17%"}}}, "atoms_in_the_cell": {"In": 4, "O": 65, "Sn": 27, "Zn": 5}, "density_g_per_cm3": 6.591, "youngs_modulus_gpa": 130.093, "mean_coordination": 5.694, "mean_bond_length_angstrom": 2.068, "formation_energy_ev_per_atom": -1.744, "bulk_modulus_gpa": 122.403, "shear_modulus_gpa": 49.171, "failures": [], "structure_from_the_learned_potential": {"cubic_cell_side_angstrom": 10.84, "positions_angstrom": {"In": [[5.401, 6.147, 5.781], [1.813, 0.775, 3.478], [3.104, 8.33, 8.982], [8.499, 2.845, 5.202]], "O": [[7.882, 4.762, 6.255], [9.841, 9.356, 1.491], [5.799, 7.515, 7.402], [0.677, 0.113, 5.073], [6.685, 7.746, 4.804], [7.602, 5.613, 9.217], [9.523, 1.09, 7.394], [7.38, 0.159, 10.131], [2.369, 8.144, 7.041], [0.018, 6.57, 1.795], [0.007, 9.329, 6.976], [4.115, 3.667, 2.365], [8.144, 9.85, 6.723], [6.33, 3.732, 1.097], [5.247, 3.918, 8.046], [7.252, 9.984, 2.493], [1.35, 7.797, 4.387], [8.952, 4.344, 0.867], [4.927, 8.698, 9.853], [8.472, 7.084, 2.854], [1.322, 0.963, 7.526], [2.681, 5.769, 1.535], [9.511, 9.22, 4.192], [1.74, 8.407, 10.63], [5.572, 1.041, 1.095], [0.463, 4.602, 10.643], [3.296, 10.257, 7.943], [2.334, 5.065, 4.54], [1.547, 9.281, 2.335], [7.591, 2.546, 9.3], [5.733, 10.494, 4.97], [8.708, 1.702, 1.455], [3.041, 10.18, 4.748], [8.921, 0.973, 4.401], [7.11, 7.862, 0.558], [5.701, 5.958, 2.429], [6.107, 1.891, 3.804], [10.362, 6.942, 9.756], [10.48, 2.001, 9.936], [3.726, 3.707, 10.551], [5.008, 5.964, 10.019], [0.006, 3.817, 2.678], [7.163, 2.184, 6.731], [2.223, 0.469, 10.559], [7.928, 8.538, 9.024], [2.507, 6.285, 9.37], [2.285, 2.594, 4.178], [1.871, 2.69, 1.366], [9.13, 7.113, 6.891], [9.591, 4.147, 8.292], [0.829, 5.8, 7.093], [3.889, 1.965, 6.47], [3.892, 7.323, 4.873], [9.982, 5.987, 4.52], [4.849, 8.933, 2.579], [3.605, 5.46, 6.849], [5.309, 4.283, 4.965], [5.955, 10.684, 7.737], [3.551, 0.567, 2.352], [10.392, 3.289, 6.064], [8.005, 4.018, 3.549], [10.172, 9.787, 9.785], [4.517, 1.383, 9.677], [2.137, 3.242, 8.359], [0.172, 0.775, 1.961]], "Sn": [[1.303, 6.425, 0.134], [10.743, 8.143, 3.0], [7.157, 3.995, 7.964], [5.47, 0.127, 2.968], [6.27, 9.189, 6.348], [6.015, 3.818, 3.166], [9.806, 8.326, 8.36], [0.108, 2.51, 8.019], [2.164, 6.538, 5.855], [10.707, 2.76, 0.897], [3.566, 4.704, 8.75], [7.728, 0.717, 8.171], [9.385, 5.244, 2.686], [4.597, 5.078, 0.914], [0.772, 10.115, 0.378], [2.101, 4.088, 2.86], [1.914, 10.042, 6.46], [9.931, 5.268, 6.45], [3.104, 8.586, 3.565], [6.401, 7.329, 9.523], [6.615, 7.819, 2.512], [9.446, 5.194, 9.987], [3.153, 1.427, 8.224], [9.749, 10.58, 5.803], [3.553, 1.775, 0.648], [9.079, 0.074, 2.619], [7.113, 2.042, 0.325]], "Zn": [[5.386, 10.5, 9.684], [8.626, 7.46, 4.992], [5.555, 1.468, 5.777], [3.391, 3.588, 5.521], [8.388, 9.33, 10.816]]}}, "structure_relaxed_by_dft": {"cubic_cell_side_angstrom": 10.822, "positions_angstrom": {"In": [[5.408, 6.132, 5.763], [1.812, 0.769, 3.47], [3.108, 8.316, 8.97], [8.464, 2.843, 5.174]], "O": [[7.851, 4.767, 6.24], [9.823, 9.335, 1.476], [5.777, 7.501, 7.394], [0.679, 0.126, 5.067], [6.677, 7.736, 4.79], [7.582, 5.6, 9.197], [9.51, 1.076, 7.395], [7.385, 0.162, 10.13], [2.349, 8.126, 7.037], [0.035, 6.551, 1.797], [0.005, 9.304, 6.951], [4.102, 3.647, 2.348], [8.118, 9.83, 6.691], [6.312, 3.739, 1.084], [5.231, 3.884, 8.031], [7.243, 9.968, 2.491], [1.337, 7.786, 4.383], [8.92, 4.341, 0.862], [4.922, 8.68, 9.857], [8.475, 7.083, 2.835], [1.314, 0.936, 7.535], [2.684, 5.776, 1.532], [9.501, 9.217, 4.177], [1.735, 8.399, 10.609], [5.574, 1.049, 1.103], [0.457, 4.589, 10.626], [3.311, 10.227, 7.921], [2.322, 5.078, 4.518], [1.546, 9.271, 2.324], [7.578, 2.545, 9.282], [5.71, 10.484, 4.962], [8.699, 1.708, 1.461], [3.039, 10.146, 4.738], [8.906, 0.977, 4.387], [7.103, 7.836, 0.559], [5.677, 5.957, 2.434], [6.111, 1.894, 3.794], [10.335, 6.934, 9.749], [10.464, 1.985, 9.921], [3.713, 3.708, 10.534], [4.998, 5.952, 9.992], [0.002, 3.81, 2.674], [7.156, 2.173, 6.718], [2.235, 0.478, 10.529], [7.912, 8.534, 8.999], [2.497, 6.275, 9.349], [2.28, 2.586, 4.183], [1.866, 2.682, 1.362], [9.123, 7.091, 6.888], [9.576, 4.131, 8.279], [0.831, 5.771, 7.09], [3.864, 1.948, 6.461], [3.896, 7.316, 4.871], [9.967, 5.968, 4.514], [4.843, 8.917, 2.572], [3.606, 5.443, 6.829], [5.293, 4.266, 4.957], [5.939, 10.662, 7.741], [3.55, 0.571, 2.343], [10.362, 3.271, 6.047], [7.98, 4.028, 3.529], [10.171, 9.787, 9.75], [4.528, 1.389, 9.67], [2.127, 3.227, 8.355], [0.173, 0.773, 1.95]], "Sn": [[1.299, 6.415, 0.129], [10.722, 8.13, 2.989], [7.138, 3.983, 7.946], [5.462, 0.127, 2.964], [6.237, 9.176, 6.339], [5.994, 3.816, 3.156], [9.795, 8.316, 8.346], [0.111, 2.497, 8.002], [2.158, 6.526, 5.85], [10.688, 2.751, 0.896], [3.557, 4.695, 8.728], [7.712, 0.706, 8.16], [9.371, 5.238, 2.677], [4.586, 5.08, 0.909], [0.777, 10.112, 0.364], [2.096, 4.076, 2.86], [1.91, 10.022, 6.448], [9.914, 5.251, 6.435], [3.097, 8.555, 3.547], [6.393, 7.318, 9.508], [6.611, 7.81, 2.511], [9.425, 5.182, 9.966], [3.151, 1.409, 8.226], [9.731, 10.568, 5.791], [3.558, 1.787, 0.651], [9.067, 0.071, 2.613], [7.11, 2.053, 0.326]], "Zn": [[5.392, 10.48, 9.714], [8.615, 7.454, 4.997], [5.537, 1.482, 5.766], [3.376, 3.586, 5.526], [8.381, 9.31, 10.802]]}}, "run_times": ["melt and quench on the learned potential PET-MAD-S 1.6 (with VASP's single points, to correct its pressure), 6 runs (101 atoms): 2,081 to 4,658 s each on 16 vCPUs (AMD EPYC, Intel Xeon).", "r²SCAN+rVV10 relaxation in VASP, 6 runs (101 atoms): 724 to 2,863 s each on 16 vCPUs (AMD EPYC, Intel Xeon).", "r²SCAN response to a field in VASP, 4 runs (101 atoms): 1,680 to 2,763 s each on 16 vCPUs (AMD EPYC, Intel Xeon).", "r²SCAN+rVV10 force constants in VASP, 4 runs (101 atoms): 1,426 to 2,241 s each on 16 vCPUs (AMD EPYC, Intel Xeon).", "r²SCAN+rVV10 elastic constants in VASP, 6 runs (101 atoms): 2,137 to 3,398 s each on 16 vCPUs (AMD EPYC, Intel Xeon).", "HSE06 levels in VASP, 4 runs (101 atoms): 233 to 396 s each on 16 vCPUs (AMD EPYC, Intel Xeon).", "r²SCAN optical spectrum in VASP, 4 runs (101 atoms): 1,193 to 1,564 s each on 16 vCPUs (Intel Xeon)."]}